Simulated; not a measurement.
{"formula": "Ra3Mn2O8", "space_group": "R-3m", "property": "relaxed structure and formation energy", "method": {"name": "r²SCAN+U (U = 1.7 eV on Mn)", "program": "dft", "known_error": "On oxides and halides with a U in our tests, it missed measured formation enthalpies by 0.03 eV per atom and volumes by 1% on average."}, "notes": ["DFT took every step of the relaxation. No distortion of lower symmetry was looked for, except any that an order of spins or orbitals brings, so the crystal may be unstable against one.", "The values with spin–orbit coupling rest on a further run, with no atom moved and the spins started along c. All the others leave it out.", "The hull is built from a list of measured and predicted phases of these elements, in the same method. Most of those were relaxed by a learned potential and then loosely by DFT, which in a few left the potential's cell as it was.", "The energies of the metals with a U, and of O₂, F₂ and Cl₂, each have a shift that is fitted to measured formation enthalpies.", "A label such as Ra1 counts that element's sites, in the structure's order.", "The formation energy is relative to bcc Ra, Mn's fitted energy and O₂'s fitted energy.", "Our list of phases has no other structure of this formula, so none was compared.", "Nearly all the compounds of Ra from which the hull is built are copies of like elements' compounds, so a missing competing phase is likelier than usual.", "Radium has no stable isotope, so this crystal is radioactive.", "In our tests on oxides, the gap in r²SCAN with a U missed measured ones by 0.5 eV on average, and was about as often too wide as too narrow.", "r²SCAN+U can choose the wrong magnetic order, or give one to a crystal that really has none."], "caution": "Some of these results are doubtful; see the notes after them.", "structure": {"cell": {"a": 5.837, "c": 22.016}, "sites": [["Ra", "3a", 0, 0, 0], ["Ra", "6c", 0, 0, 0.2078], ["Mn", "6c", 0, 0, 0.4074], ["O", "6c", 0, 0, 0.3313], ["O", "18h", 0.1579, 0.8421, 0.5662]], "relaxed_in": "r²SCAN+U (U = 1.7 eV on Mn)", "before_relaxation": {"source": "a guess, made by putting other elements into another crystal's structure, with its cell estimated from like compounds, by learned potentials and a fit to DFT's volumes", "space_group": "R-3m", "cell": {"a": 5.804, "c": 22.2}, "sites": [["Ra", "3a", 0, 0, 0], ["Ra", "6c", 0, 0, 0.2065], ["Mn", "6c", 0, 0, 0.4065], ["O", "6c", 0, 0, 0.3282], ["O", "18h", 0.1611, 0.8389, 0.5658]]}}, "values": {"formation_energy_eV_per_atom": -2.388, "energy_above_hull_meV_per_atom": 1, "band_gap_eV": 2.13, "gap_is_direct": false, "least_direct_gap_eV": 2.16, "density_g_per_cm3": 7.02, "volume_Å3_per_atom": 16.66, "magnetic_order": "antiferromagnetic", "kind_of_order_is_decided_in_this_method": true, "net_moment_μB_per_formula_unit": 0.0, "formation_energy_with_spin_orbit_eV_per_atom": -2.387, "band_gap_with_spin_orbit_eV": 2.13, "dimensions_of_bonding": 3, "is_polar": false, "nearest_neighbours_Å": {"Mn–O": 1.67, "Ra–O": 2.72}, "neighbours": {"Ra1": "12 O (6 at 2.84 and 6 at 3.37 Å)", "Ra2": "10 O (1 at 2.72, 3 at 2.95 and 6 at 2.97 Å)", "Mn": "4 O (1 at 1.67 and 3 at 1.70 Å) [MnO₄ tetrahedron]", "O1": "1 Mn at 1.67 Å and 4 Ra (1 at 2.72 and 3 at 3.37 Å)", "O2": "1 Mn at 1.70 Å and 4 Ra (1 at 2.84, 1 at 2.95 and 2 at 2.97 Å)"}, "shortest_distances_of_other_pairs_Å": {"Ra–Mn": 3.56, "Ra–Ra": 3.83}, "lowest_mixture_of_other_formulas": [{"formula": "RaMnO3", "space_group": "P6_3/mmc", "share_of_atoms": 0.769, "formation_energy_eV_per_atom": -2.487, "structure_is_by_analogy": true}, {"formula": "RaO2", "space_group": "I4/mmm", "share_of_atoms": 0.231, "formation_energy_eV_per_atom": -2.065, "structure_is_by_analogy": true}], "energy_above_that_mixture_meV_per_atom": 1}, "notes_on_the_results": {"notes": ["Through its 12 O, Ra1 shares faces with 8 Ra, and edges with 6 Ra and 6 Mn. Through its 10 O, Ra2 shares faces with 7 Ra, edges with 3 Mn, and corners with 6 Ra and 4 Mn. Through its 4 O, Mn shares edges with 6 Ra, and corners with 4 Ra.", "The relaxed crystal is itself among the listed phases, one built by analogy with a form of Ba₃Mn₂O₈.", "Occupations of the d shells' natural orbitals, out of 1 for each spin, with U = 1.7 eV on Mn: Mn, majority 0.99 × 2, 0.48 × 3 and minority 0.39 × 2, 0.38, 0.26 × 2.", "The electrons with a U may settle in several states, and this is the lowest that a search found in this cell.", "The band gap is indirect, from the zone-boundary point k = (0.5, 0, 0.5) to a point near k = (0, 0.54, 0.54). The least direct gap lies at a point near k = (0, 0.53, 0.22). Here k is in the reciprocal axes of the conventional cell."]}, "run_times": {"relaxation_and_ground_state": ["r²SCAN+U single point, 14 runs: from 10 s (13 atoms, 49 k-points, light settings) to 1.8 min (13 atoms, 196 k-points, spin-polarised) on 4 vCPUs (Intel Xeon), summing to 9.9 min.", "r²SCAN+U single point, 4 runs (26 atoms, spin-polarised, light settings): from 17 s (24 k-points) to 43 s (32 k-points) on 16 vCPUs, summing to 2.0 min.", "r²SCAN+U search for the lowest filling of the orbitals, 2 runs (13 atoms, 16 k-points, spin-polarised, light settings): 19 to 37 s each on 4 vCPUs (Intel Xeon).", "r²SCAN+U relaxation (13 atoms, 49 k-points, spin-polarised, 8 steps): 46 s on 16 vCPUs (Intel Xeon).", "r²SCAN+U single point with band energies, 3 runs (13 atoms, 196 k-points, spin-polarised): from 17 s (bands at 11 k-points) to 85 s (bands at 50 k-points) on 16 vCPUs, summing to 2.6 min.", "r²SCAN+U single point with band energies (13 atoms, 36 k-points, bands at 11 k-points, spin-polarised): 60 s on 4 vCPUs (Intel Xeon).", "r²SCAN+U+SOC single point with band energies (13 atoms, 36 k-points, bands at 11 k-points): 38 s on 16 vCPUs (AMD EPYC).", "Together these used 2.4 vCPU-hours."]}}